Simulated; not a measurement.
{"formula": "Ca3AlP3", "space_group": "Pnma", "property": "point defect", "of": {"defect": "La on Ca's site", "site": ["Ca", "4c", 0.0716, 0.25, 0.1043]}, "method": {"name": "HSE06 supercell at one k-point, with the atoms held where r²SCAN left them after a search in PBEsol, and corrected for its size", "program": "VASP 6.6.1, with our DFT code for the band gap and the permittivities, and pydefect 0.10.1 for the correction"}, "notes": ["Charges from +1 to −1 were calculated, in a supercell of 84 atoms whose images lie 12.0 Å apart. There, at one mean-value k-point, away from Γ, VASP relaxed twelve defect structures with PBEsol, and then, with r²SCAN, the best at each charge that the defect held. A relaxation stops, often at its first step in the second functional, once it is predicted to gain under 4 meV more in the first or 8 meV in the second, and that gain is counted. One that runs out of steps may have up to 50 meV left. The size correction (after Kumagai and Oba) uses a static permittivity of 15.0 to 16.9 by axis. Of three sites it is on the one that is lowest at a charge of +1, by 0.23 and 0.32 eV in PBEsol. Its other charges were started only there, and on another site its levels may differ.", "Only the nearest neighbours are listed, so longer bonds may be left out.", "A shallow level's depth isn't the hybrid's own, since the model takes its mass and permittivity from the study in r²SCAN.", "The remaining notes are on the crystal's structure and ground state.", "The gap in r²SCAN is typically 20 to 30% too narrow, by our tests."], "caution": "Some of these results are doubtful; see the notes after them.", "values": {"host_band_gap_eV": 1.56, "stable_charges": [1, 0], "transition_levels": [{"charges": "+1/0", "above_valence_band_eV": 1.54, "below_conduction_band_eV": 0.02, "kind": "shallow donor"}]}, "structure": {"cell": {"a": 11.985, "b": 4.072, "c": 13.081}, "sites": [["Ca", "4c", 0.0716, 0.25, 0.1043], ["Ca", "4c", 0.2732, 0.25, 0.2902], ["Ca", "4c", 0.3548, 0.25, 0.001], ["Al", "4c", 0.0568, 0.25, 0.7027], ["P", "4c", 0.0414, 0.25, 0.3506], ["P", "4c", 0.0976, 0.25, 0.8822], ["P", "4c", 0.24, 0.25, 0.6271]], "relaxed_in": "r²SCAN", "starting_structure": "a calculated one from the Alexandria database"}, "ground_state": {"method": "r²SCAN", "program": "our DFT code", "energy_above_hull_meV_per_atom": 0, "magnetic_order": "none"}, "notes_on_the_results": {"notes": ["VASP then ran HSE06 on two of the defect's structures and on the perfect cell, with the atoms held. Those are the states that were stable in r²SCAN or might become so, with any other spin that lay lowest in PBEsol but that neither of the two could hold, and the hybrid hasn't tested any other charge. The valence-band top is the perfect cell's highest level, moved by r²SCAN's step from its k-point to the true top, and the gap of 1.6 eV is HSE06's by our DFT code.", "As the Fermi level rises through the gap, the defect's charge goes from +1 to 0. (+1/0) is shallow: no deeper state of its electron was found, and a hydrogen-like model with a calculated band mass of 0.39 free-electron masses binds it by roughly 0.021 eV. No negative state was found to be stable in the gap.", "Counting from the valence-band top, the study from r²SCAN's energies, in the same gap, has (+1/0) shallow, about 0.021 eV from the conduction-band bottom by a hydrogen-like model.", "At a charge of +1, it has 6 P at 2.89 to 3.25 Å and 1 Ca at 3.51 Å, where Ca had 6 P at 2.88 to 3.24 Å and 1 Ca at 3.43 Å.", "In HSE06 some of the charge is in a band at a charge of 0, so that state is left out.", "Where La has a partly filled d or f shell, its levels are less sure, since its structures and spins come from semilocal functionals, and a hybrid too can misplace such a shell. At a charge of −1 the extra electrons spread widely from each of the search's usual starting structures that settled in PBEsol, whose conduction band lies too low. So four distorted starting structures were relaxed again at a k-point where that band lies 0.50 eV higher. None gave a settled structure with those electrons localised in the gap. A DX centre isn't ruled out.", "These further numbers aren't settled. A state at a charge of 0 isn't counted, since some of the charge is in a band. If it is counted, then by HSE06's own states, at +1 and 0, (+1/0) lies 0.18 eV inside the conduction band. The energy of so spread an electron depends on the cell. At its one k-point, the perfect crystal's lowest empty level lies 0.44 eV above the conduction-band bottom, and the electron gains up to 0.07 eV by exchange with itself.", "The remaining notes are on the crystal's structure and ground state.", "Learned potentials relaxed some other structures of this formula and put them higher, and DFT didn't calculate them, so one may still be lower."], "on_the_method": {"known_error": "Twenty donors' levels were 0.13 eV from measured ones on average, but the eight deeper than 0.1 eV were 0.3 off and the worst 1.2."}}, "run_times": {"this_property": ["Our DFT code, r²SCAN single point (28 atoms, 20 k-points): 18 s on 4 vCPUs (AMD EPYC).", "Our DFT code, HSE06 single point (28 atoms, 24 k-points): 2.5 min on 32 vCPUs (AMD EPYC).", "Our DFT code, r²SCAN single point with band energies (28 atoms, 32 k-points, bands at 4 k-points): 25 s on 4 vCPUs (AMD EPYC).", "Our DFT code, r²SCAN DFPT Γ-point phonons, permittivity and Born charges with their ground state (28 atoms, 40 k-points, further k-points of its own for the field's response): 2.8 min on 16 vCPUs (AMD EPYC).", "pydefect, finite-size charge corrections, 12 runs: 2 to 3 s each on 4 vCPUs (AMD EPYC), summing to 29 s.", "Its runs, timed or not, include those on the perfect crystal, and the semilocal search for the defect's structures."]}}